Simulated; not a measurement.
{"formula": "ZnVSF5", "space_group": "P-1", "property": "a calculation that gave no result", "of": {"calculation": "the phonons' Boltzmann equation", "settings": {"functional": "r2SCAN+U", "temperature": 300, "grain": 100}}, "method": {"name": "the phonons' Boltzmann equation, for the crystal as relaxed in r²SCAN+U (U = 1 eV on V)", "program": "dft"}, "notes": ["The remaining notes are on the crystal's structure and ground state.", "In our tests on five chlorides and bromides, the gap in r²SCAN with a U was up to 1.5 eV too narrow. We have tested no fluoride, whose gap may be several eV too narrow.", "r²SCAN+U can choose the wrong magnetic order, or give one to a crystal that really has none."], "caution": "Some of these results are doubtful; see the notes after them.", "structure": {"cell": {"a": 6.135, "b": 6.297, "c": 8.873, "alpha": 91.7, "beta": 103.85, "gamma": 108.62}, "sites": [["Zn", "2i", 0.1105, 0.5315, 0.2301], ["V", "1a", 0, 0, 0], ["V", "1e", 0.5, 0.5, 0], ["S", "2i", 0.1612, 0.5937, 0.4927], ["F", "2i", -0.0406, 0.8146, 0.8256], ["F", "2i", 0.2273, 0.5583, 0.8823], ["F", "2i", 0.1359, 0.8245, 0.1296], ["F", "2i", 0.305, 0.1757, -0.0154], ["F", "2i", 0.4155, 0.5606, 0.1859]], "relaxed_in": "r²SCAN+U (U = 1 eV on V)", "starting_structure": "a calculated one from the Alexandria database"}, "ground_state": {"method": "r²SCAN+U", "program": "dft", "energy_above_hull_meV_per_atom": 133, "magnetic_order": "antiferromagnetic"}, "notes_on_the_results": {"notes": ["Those differ slightly, which adds to the error of any difference between the runs, and can by itself fail a check.", "The conductivity isn't settled, since in 11 of the 35 pairs of displaced supercells the electrons settled with other magnetic moments than the crystal's at rest.", "The remaining notes are on the crystal's structure and ground state.", "The crystal's relaxation moved far from the starting structure."]}, "run_times": {"this_calculation": ["Drawing of randomly displaced supercells: 2 s on 4 vCPUs (AMD EPYC).", "r²SCAN+U single point, 70 runs (spin-polarised): from 3.7 min (96 atoms, 12 k-points) to 41 min (160 atoms, 12 k-points) on 16 vCPUs (AMD EPYC), summing to 18 h.", "r²SCAN+U single point, 2 runs (spin-polarised): 18 min (128 atoms, 18 k-points) and 20 min (160 atoms, 12 k-points) on 32 vCPUs (AMD EPYC).", "r²SCAN+U single point (96 atoms, 18 k-points, spin-polarised): 44 min on 16 vCPUs (AMD EPYC).", "r²SCAN+U single point (128 atoms, 16 k-points, spin-polarised): 69 min on 32 vCPUs (AMD EPYC).", "r²SCAN+U single point, with its SCF unconverged (128 atoms, 16 k-points, spin-polarised): 72 min on 32 vCPUs (AMD EPYC).", "r²SCAN+U single point, out of memory (128 atoms, 16 k-points, spin-polarised): 16 s on 32 vCPUs (AMD EPYC).", "Together these used 403 vCPU-hours."]}}